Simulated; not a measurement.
{"formula": "CsCuTcBr6", "space_group": "P312", "property": "effective masses", "method": {"name": "r²SCAN+rVV10 without spin–orbit coupling or phonons, as the bare bands' conductivity masses, averaged over each edge's carriers at 300 K", "program": "The DFT code and BoltzTraP2 26.3.1"}, "notes": ["A carrier's mass is the harmonic mean over directions.", "The distance to the next band is the least at one k-point, among the states within 0.1 eV of the edge.", "The masses are averaged over magnetic domains.", "The moments are held in their order, which a real crystal may have lost at 300 K. Another order, even of nearly the same energy, can halve or double a heavy mass.", "Values are capped at 50 mₑ. A heavier mass is only rough, and the interpolation's noise can make it far too light.", "The remaining notes are on the crystal's structure and ground state.", "r²SCAN binds monovalent Cu in halides too weakly against divalent Cu and the metal, by 0.3 to 0.5 eV for each Cu atom in our tests against measurement. So it makes the real CuCl, CuBr and CuI unstable, and halides with less Cu too stable.", "Without a U, the gap in r²SCAN+rVV10 of a compound with moments on an open d shell can be several times too narrow.", "r²SCAN+rVV10 can choose the wrong magnetic order, or give one to a crystal that really has none."], "caution": "Some of these results are doubtful; see the notes after them.", "values": {"electron_mass_mₑ": 6.0, "electron_masses_by_direction_mₑ": {"in the ab plane": 4.1, "along c": "over 50"}, "electron_density_of_states_mass_mₑ": 8.6, "effective_density_of_conduction_states_at_300_K_per_cm3": 6.3e+20, "distance_to_the_next_conduction_band_of_its_spin_eV": 0.04, "hole_mass_mₑ": 49, "hole_masses_by_direction_mₑ": {"in the ab plane": 37, "along c": "over 50"}, "hole_density_of_states_mass_mₑ": 17, "effective_density_of_valence_states_at_300_K_per_cm3": 1.7e+21, "distance_to_the_next_valence_band_of_its_spin_eV": 0.02}, "structure": {"cell": {"a": 6.638, "c": 8.143}, "sites": [["Cs", "1a", 0, 0, 0], ["Cu", "1d", "1/3", "2/3", 0.5], ["Tc", "1f", "2/3", "1/3", 0.5], ["Br", "6l", 0.3665, 0.0118, 0.677]], "relaxed_in": "r²SCAN+rVV10", "starting_structure": "a calculated one from the Alexandria database"}, "ground_state": {"method": "r²SCAN+rVV10", "program": "dft", "energy_above_hull_meV_per_atom": 92, "magnetic_order": "antiferromagnetic"}, "notes_on_the_results": {"notes": ["Electrons: 4.06 mₑ in the ab plane and 250 along c, with a harmonic mean of 6.05. Their density-of-states mass, with all bands and valleys, is 8.61 mₑ. At the edge's own wavevector, the next band of its spin lies 0.14 eV higher. Among the states within 0.1 eV of the edge, that vertical distance falls to about 0.04 eV.", "Holes: 36.8 mₑ in the ab plane and 150 along c, with a harmonic mean of 49.2. Their density-of-states mass, with all bands and valleys, is 16.7 mₑ. At the edge's own wavevector, the next band of its spin lies 0.04 eV lower. Among the states within 0.1 eV of the edge, that vertical distance falls to about 0.02 eV.", "The gap of these bands, 0.43 eV, is well under HSE06's, 1.44, so their edges may be other states than the real ones, or have other shapes.", "The magnetic cell is twice as large as the crystal's primitive cell. That folds the bands, so the next band can be the same one, brought from another wavevector."], "on_the_method": {"known_error": "We have no test on magnets or on bands as narrow as its electrons' and holes', whose masses depend strongly on the functional, and whose real carriers often hop as small polarons."}}, "run_times": {"this_property": ["r²SCAN+rVV10 single point with band energies, 5 runs (18 atoms, 96 k-points, spin-polarised): from 3.4 min (bands at 33 k-points) to 10 min (bands at 320 k-points) on 16 vCPUs, summing to 33 min.", "BoltzTraP2, band interpolation and Boltzmann transport (18 atoms, 14 bands, 258 irreducible k-points): 10 s on 4 vCPUs (Intel Xeon).", "Together these used 8.7 vCPU-hours."]}}